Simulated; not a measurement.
{"formula": "Rb3K2ReO6", "space_group": "C2/m", "property": "band gap", "method": {"name": "HSE06, without phonons or spin–orbit coupling, but for the values that name the coupling", "program": "dft", "known_error": "In our tests on 25 oxides of early transition metals to which it gave 2 to 4 eV, HSE06 missed the measured gap, mostly an edge of absorption, by 0.4 eV on average, and was usually too wide."}, "notes": ["The change that spin–orbit coupling makes to the gap is from HSE06 made self-consistent with it.", "Coordinates of k are in the reciprocal axes of the conventional cell."], "structure": {"cell": {"a": 6.398, "b": 10.981, "c": 6.413, "beta": 109.29}, "sites": [["Rb", "2a", 0, 0, 0], ["Rb", "4g", 0, 0.3282, 0], ["K", "4h", 0, 0.1659, 0.5], ["Re", "2d", 0, 0.5, 0.5], ["O", "4i", 0.3197, 0, 0.6834], ["O", "8j", 0.1822, 0.3777, 0.6801]], "relaxed_in": "r²SCAN", "starting_structure": "a calculated one from the Open Quantum Materials Database"}, "values": {"band_gap_eV": 3.75, "gap_type": "indirect, but nearly direct", "valence_top_at": "zone-boundary point k = (0.5, 0.5, 0)", "conduction_bottom_at": "zone-boundary point k = (0, 1, 0)", "least_direct_gap_eV": 3.77, "least_direct_gap_at": "zone-boundary point k = (0, 1, 0)", "band_gap_with_spin_orbit_eV": 3.68, "least_direct_gap_with_spin_orbit_eV": 3.7}, "ground_state": {"method": "r²SCAN", "program": "dft", "energy_above_hull_meV_per_atom": 0, "band_gap_eV": 2.77, "band_gap_with_spin_orbit_eV": 2.7, "magnetic_order": "none"}, "run_times": {"this_property": ["HSE06 single point with band energies, 2 runs (12 atoms): 10 s (3×3×3 k-mesh, bands at 3 k-points) and 16 s (45 k-points, bands at 5 k-points) on 16 vCPUs (AMD EPYC).", "HSE06+SOC single point with band energies (12 atoms, 3×3×3 k-mesh, bands at 3 k-points): 66 s on 16 vCPUs (AMD EPYC).", "Together these used 25 vCPU-minutes."]}}